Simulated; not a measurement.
{"material": "amorphous SiO₂/largely crystalline HfO₂ with an oxide layer of 50% Al and 50% Sc", "family": "dipole layers between amorphous silica and largely crystalline hafnia", "design": {"dopant": "Sc", "codopant": "Al", "share": 50}, "added_cations_1e14_per_cm2": {"Al": 3.63, "Sc": 3.63}, "method": "Learned potentials made this structure. NEP89 quenched the two films, and PET-MAD relaxed them, and then, with every mass set to 25 u, melted the middle of the stack at 5000 K, held it at 3200 K for 4.5 ps, cooled it to 1400 K in 9 ps and then to 100 K, and relaxed it. r²SCAN at 500 eV (PAW, Γ point, dipole correction) then relaxed it for up to 12 steps, towards 0.12 eV/Å. Atoms tagged 0 stayed where the potentials put them, and those tagged 2 moved as one body. The undoped stacks' and crystalline oxides' values were calculated beforehand in the DFT code, with the same PAW files. A threshold shift is the vacuum step of a blank, which is the same stack with a layer of HfO₂, less this stack's.", "check_against_measurements": "This method missed its check: for six elements, differences between mean shifts were 0.32 V off, where 0.25 was allowed and predicting no change gives 0.44. That supports a large change's direction, and not its size. The other quantities are unchecked. Measured with Al alone, in other stacks: +40 mV for each 10¹⁴/cm² (Suarez-Segovia et al., IEEE Electron Device Letters), and +0.12 V for 0.56 nm of its oxide (Zheng et al., IEEE Transactions on Electron Devices, 2022). Measured with Sc alone, in other stacks: −0.05 V for a whole film of its oxide, with fixed charge taken out (Adachi et al., ECS Transactions 11(4), 157, 2007).", "limits": "There is no silicon channel, gate metal or fixed charge, and the layer was put at the interface by hand. The potentials have no explicit long-range electrostatics. PET-MAD's energies favour large dipoles more than r²SCAN's do, so it probably exaggerates differences between layers. The slab's free faces can set its gap. The melt's height is fixed by an assumed volume for each oxide, which the added thickness mostly repeats.", "note": "This is one small glass. Its step scatters from glass to glass by 0.6 to 1.2 V, depending on the layer, so only the mean of many is a prediction. A state's shares are as the DFT code divides it among the atoms, and another division would give other shares.", "zero_of_the_shifts": "The blank only adds HfO₂ to HfO₂, which should shift nothing, yet its vacuum step lies 0.26 ± 0.05 V from that of the stack with no layer, for an unknown cause. So the zero of these shifts is unsure by about that much, and those from the blank were mostly more negative than the measured ones. This layer's mean shift is negative from the blank and positive from the stack with no layer, so the calculation doesn't show which way it moves a threshold.", "threshold_shift_of_all_cells_V": {"mean": -0.108, "standard_error": 0.071, "cells": 127, "mean_from_the_stack_with_no_layer": 0.156}, "r2SCAN": {"vacuum_step_hafnia_less_silica_eV": -1.461, "slab_gap_eV": 4.388, "highest_filled_state_shares": {"Si": 0.0, "O": 0.94, "Hf": 0.03, "Al": 0.01, "Sc": 0.01}, "lowest_empty_state_shares": {"Si": 0.0, "O": 0.39, "Hf": 0.6, "Al": 0.0, "Sc": 0.01}, "threshold_shift_V": -0.631, "largest_force_left_eV_per_angstrom": 0.067, "dopants": {"Al": {"effective_coordination_number": 4.19, "oxygen_bond_angstrom": 1.796, "share_of_its_oxygens_on_Si": 0.44, "share_of_its_oxygens_on_Hf": 0.5}, "Sc": {"effective_coordination_number": 4.38, "oxygen_bond_angstrom": 2.036, "share_of_its_oxygens_on_Si": 0.37, "share_of_its_oxygens_on_Hf": 0.68}}, "Si_O_Si_bridges": 42, "oxygens_on_one_Si": 12, "O_O_bonds": 0}, "structure_from_the_learned_potentials": {"cell_angstrom": [10.5, 10.5, 29.0], "elements": "Si O Si Si Si O O O O Si O O Si O O O O O Si O O Si O O Si Si O Si O Si O O O O Si O O Si O Si O O O Si Si O Si Si Si O Si O O O Si O O O O O O O O Si O O O O O Si O O O Hf Hf Hf Hf Hf Hf O Hf O Hf O O O O O Hf Hf O O O O Hf O O O Hf O O O O O Hf O O O O Hf Hf Hf Hf O O O O O O O O Hf O Hf O O O Hf O O O O Hf O O O O Hf O Hf O O Hf O O O O Al O O Sc O Al O O Sc O O Al O Al Sc Sc O", "tags": "11110110001110111110001100100110001001000111100100111100011001000011011112122121111121212221122221111212121121221211221111211221112211222222122211111111111111111111", "positions_angstrom": [[8.743, 8.979, 11.818], [7.45, 9.977, 11.466], [5.577, 6.737, 11.236], [2.395, 7.486, 9.712], [8.864, 7.868, 6.57], [8.141, 4.69, 15.489], [1.942, 6.517, 10.92], [5.533, 2.681, 6.907], [7.373, 4.471, 6.267], [2.384, 2.802, 9.123], [3.11, 9.913, 12.765], [9.374, 3.876, 10.563], [5.037, 4.965, 13.363], [10.433, 10.126, 8.798], [4.77, 10.18, 10.758], [8.709, 1.242, 10.003], [9.092, 8.26, 10.395], [3.438, 1.835, 9.912], [7.972, 7.413, 9.611], [9.747, 3.645, 5.618], [7.304, 3.575, 8.711], [9.928, 2.061, 5.998], [6.104, 6.084, 12.676], [2.654, 1.995, 13.516], [4.35, 5.27, 9.027], [6.373, 3.944, 7.418], [2.596, 8.949, 10.358], [0.784, 9.171, 7.786], [3.167, 4.187, 8.908], [2.037, 5.936, 12.455], [1.125, 2.942, 10.072], [6.188, 0.344, 5.888], [8.029, 0.079, 7.734], [1.421, 7.861, 8.472], [0.272, 3.528, 11.304], [2.064, 2.247, 7.659], [4.922, 0.519, 8.241], [6.64, 4.068, 15.773], [10.311, 8.581, 6.649], [8.949, 4.845, 6.4], [3.718, 6.763, 9.107], [1.081, 4.621, 12.187], [8.375, 7.81, 12.841], [8.579, 4.451, 9.283], [4.765, 0.94, 9.784], [1.906, 10.106, 7.103], [2.13, 1.106, 6.526], [7.42, 1.024, 10.993], [5.07, 1.144, 6.741], [5.334, 5.141, 7.759], [3.727, 9.206, 11.477], [4.426, 7.765, 11.757], [6.133, 1.66, 10.27], [8.064, 5.839, 9.863], [7.746, 10.481, 6.128], [3.649, 1.097, 5.943], [9.071, 6.394, 5.895], [5.162, 5.345, 10.448], [5.3, 3.491, 12.846], [9.815, 1.931, 7.627], [0.899, 1.515, 5.528], [8.155, 0.252, 14.911], [9.45, 4.824, 7.957], [9.256, 0.728, 8.566], [8.181, 7.773, 8.055], [7.981, 8.925, 5.688], [3.513, 5.416, 12.997], [7.533, 1.821, 12.444], [8.751, 1.072, 5.411], [3.446, 0.622, 13.819], [6.509, 7.664, 10.284], [0.014, 2.466, 12.506], [1.89, 7.624, 16.458], [7.033, 9.136, 23.16], [5.074, 7.451, 18.224], [8.783, 6.551, 22.061], [5.281, 1.3, 22.058], [3.498, 4.798, 19.46], [5.281, 6.549, 22.062], [8.62, 8.984, 19.756], [6.978, 4.951, 19.371], [6.372, 3.988, 17.377], [10.089, 4.752, 16.134], [1.709, 3.589, 19.814], [1.78, 10.43, 23.529], [8.814, 1.008, 19.872], [0.036, 5.143, 21.582], [1.713, 6.222, 19.809], [0.032, 9.138, 23.161], [1.781, 6.55, 22.065], [0.028, 10.392, 21.577], [3.42, 0.77, 17.911], [1.762, 0.781, 19.924], [3.53, 10.387, 21.574], [0.032, 3.886, 23.163], [7.033, 2.413, 21.771], [1.779, 2.736, 23.586], [5.534, 9.048, 19.411], [8.945, 7.576, 18.359], [0.898, 4.086, 14.917], [8.626, 3.882, 19.353], [8.783, 7.987, 23.588], [3.044, 8.574, 18.671], [5.281, 10.428, 23.531], [7.138, 10.412, 19.371], [0.033, 7.668, 21.771], [10.359, 6.022, 17.826], [7.017, 6.687, 18.067], [8.78, 10.429, 23.535], [3.775, 10.211, 19.55], [8.783, 1.3, 22.06], [3.532, 9.136, 23.159], [9.85, 0.063, 16.089], [1.782, 7.99, 23.589], [6.468, 0.727, 17.605], [0.385, 0.656, 17.756], [7.034, 10.386, 21.575], [3.531, 7.662, 21.773], [7.068, 8.049, 15.367], [8.849, 6.32, 19.942], [5.091, 0.734, 13.874], [6.71, 9.841, 15.99], [0.031, 2.42, 21.768], [1.783, 2.222, 18.312], [0.301, 3.495, 17.672], [7.033, 7.663, 21.772], [8.779, 5.178, 23.532], [10.375, 10.206, 19.518], [8.345, 9.466, 17.294], [3.511, 6.167, 17.977], [5.282, 2.736, 23.585], [3.528, 5.135, 21.579], [10.436, 4.724, 19.457], [5.342, 1.074, 19.918], [7.029, 5.137, 21.577], [3.531, 2.413, 21.771], [5.28, 5.177, 23.535], [3.53, 3.884, 23.162], [8.783, 2.737, 23.588], [1.779, 1.302, 22.057], [5.205, 6.285, 19.945], [5.282, 7.987, 23.586], [7.032, 3.884, 23.16], [1.782, 5.179, 23.542], [0.005, 1.524, 14.878], [6.564, 2.598, 15.156], [4.932, 8.863, 16.685], [0.817, 7.564, 15.009], [9.848, 6.59, 15.276], [5.326, 3.758, 19.647], [2.992, 9.382, 16.626], [0.355, 8.437, 18.62], [1.802, 7.24, 18.256], [5.609, 5.081, 14.937], [3.423, 3.334, 17.934], [9.268, 1.019, 13.299], [9.872, 9.978, 12.359], [0.246, 9.201, 15.202], [6.089, 2.132, 13.54], [1.494, 6.976, 13.525], [1.115, 2.635, 13.979], [7.903, 6.724, 14.332], [5.203, 2.354, 18.155], [2.908, 0.107, 15.234]]}, "structure_after_r2SCAN": {"cell_angstrom": [10.5, 10.5, 29.0], "elements": "Si O Si Si Si O O O O Si O O Si O O O O O Si O O Si O O Si Si O Si O Si O O O O Si O O Si O Si O O O Si Si O Si Si Si O Si O O O Si O O O O O O O O Si O O O O O Si O O O Hf Hf Hf Hf Hf Hf O Hf O Hf O O O O O Hf Hf O O O O Hf O O O Hf O O O O O Hf O O O O Hf Hf Hf Hf O O O O O O O O Hf O Hf O O O Hf O O O O Hf O O O O Hf O Hf O O Hf O O O O Al O O Sc O Al O O Sc O O Al O Al Sc Sc O", "tags": "11110110001110111110001100100110001001000111100100111100011001000011011112122121111121212221122221111212121121221211221111211221112211222222122211111111111111111111", "positions_angstrom": [[8.7, 8.946, 11.812], [7.443, 9.993, 11.46], [5.574, 6.706, 11.244], [2.392, 7.479, 9.7], [8.864, 7.868, 6.57], [7.944, 4.678, 15.514], [1.914, 6.506, 10.891], [5.533, 2.681, 6.907], [7.373, 4.471, 6.267], [2.384, 2.802, 9.123], [3.106, 9.888, 12.739], [9.34, 3.816, 10.551], [4.925, 4.882, 13.33], [10.433, 10.126, 8.798], [4.786, 10.187, 10.764], [8.7, 1.235, 10.003], [9.081, 8.258, 10.386], [3.424, 1.826, 9.918], [7.973, 7.396, 9.605], [9.747, 3.645, 5.618], [7.304, 3.575, 8.711], [9.928, 2.061, 5.998], [6.042, 5.992, 12.685], [2.587, 1.94, 13.543], [4.35, 5.27, 9.027], [6.373, 3.944, 7.418], [2.63, 8.934, 10.343], [0.784, 9.171, 7.786], [3.167, 4.187, 8.908], [1.955, 5.906, 12.413], [1.112, 2.923, 10.062], [6.188, 0.344, 5.888], [8.029, 0.079, 7.734], [1.421, 7.861, 8.472], [0.234, 3.469, 11.294], [2.064, 2.247, 7.659], [4.922, 0.519, 8.241], [6.468, 4.0, 15.755], [10.311, 8.581, 6.649], [8.949, 4.845, 6.4], [3.718, 6.763, 9.107], [0.986, 4.612, 12.145], [8.244, 7.769, 12.785], [8.579, 4.44, 9.278], [4.752, 0.939, 9.776], [1.906, 10.106, 7.103], [2.13, 1.106, 6.526], [7.391, 1.034, 10.962], [5.07, 1.144, 6.741], [5.334, 5.141, 7.759], [3.75, 9.191, 11.464], [4.456, 7.763, 11.779], [6.115, 1.676, 10.233], [8.097, 5.83, 9.884], [7.746, 10.481, 6.128], [3.649, 1.097, 5.943], [9.071, 6.394, 5.895], [5.156, 5.324, 10.447], [5.185, 3.401, 12.823], [9.815, 1.931, 7.627], [0.899, 1.515, 5.528], [7.954, 0.158, 14.814], [9.45, 4.824, 7.957], [9.256, 0.728, 8.566], [8.181, 7.773, 8.055], [7.981, 8.925, 5.688], [3.431, 5.38, 12.938], [7.452, 1.819, 12.42], [8.751, 1.072, 5.411], [3.365, 0.56, 13.84], [6.504, 7.626, 10.28], [-0.027, 2.388, 12.48], [1.661, 7.459, 16.393], [6.724, 8.951, 23.077], [4.793, 7.293, 18.128], [8.474, 6.367, 21.978], [4.972, 1.115, 21.976], [3.216, 4.64, 19.375], [4.972, 6.364, 21.979], [8.315, 8.823, 19.674], [6.693, 4.796, 19.286], [6.121, 3.866, 17.334], [9.92, 4.666, 16.047], [1.412, 3.43, 19.751], [1.471, 10.246, 23.447], [8.492, 0.845, 19.799], [-0.273, 4.958, 21.499], [1.416, 6.07, 19.72], [-0.276, 8.954, 23.078], [1.472, 6.365, 21.983], [-0.28, 10.208, 21.494], [3.104, 0.59, 17.838], [1.464, 0.613, 19.85], [3.221, 10.203, 21.492], [-0.276, 3.701, 23.08], [6.724, 2.228, 21.688], [1.471, 2.552, 23.503], [5.244, 8.894, 19.306], [8.64, 7.442, 18.279], [0.763, 3.974, 14.882], [8.344, 3.732, 19.288], [8.474, 7.802, 23.505], [2.778, 8.402, 18.589], [4.972, 10.244, 23.448], [6.836, 10.248, 19.262], [-0.276, 7.484, 21.688], [10.09, 5.916, 17.736], [6.734, 6.544, 17.978], [8.471, 10.244, 23.452], [3.48, 10.05, 19.474], [8.474, 1.116, 21.978], [3.224, 8.951, 23.076], [9.583, -0.062, 16.042], [1.473, 7.805, 23.506], [6.142, 0.589, 17.495], [0.046, 0.572, 17.718], [6.725, 10.201, 21.492], [3.222, 7.477, 21.69], [6.897, 7.977, 15.294], [8.563, 6.17, 19.846], [5.023, 0.66, 13.98], [6.423, 9.768, 15.849], [-0.277, 2.236, 21.685], [1.484, 2.079, 18.255], [0.036, 3.391, 17.592], [6.724, 7.478, 21.689], [8.47, 4.994, 23.45], [10.063, 10.063, 19.443], [8.046, 9.391, 17.242], [3.238, 5.995, 17.895], [4.973, 2.552, 23.502], [3.219, 4.951, 21.496], [10.144, 4.584, 19.37], [5.038, 0.91, 19.828], [6.721, 4.952, 21.494], [3.222, 2.228, 21.689], [4.971, 4.993, 23.452], [3.222, 3.7, 23.08], [8.475, 2.552, 23.505], [1.47, 1.117, 21.974], [4.91, 6.121, 19.857], [4.973, 7.803, 23.503], [6.723, 3.7, 23.078], [1.473, 4.995, 23.459], [-0.149, 1.412, 14.864], [6.518, 2.546, 15.111], [4.684, 8.7, 16.587], [0.636, 7.472, 14.93], [9.689, 6.475, 15.12], [5.038, 3.595, 19.574], [2.738, 9.232, 16.557], [0.067, 8.31, 18.536], [1.508, 7.096, 18.18], [5.411, 4.977, 14.922], [3.135, 3.169, 17.867], [9.16, 0.951, 13.262], [9.846, 9.894, 12.402], [0.078, 9.101, 15.221], [6.015, 2.064, 13.524], [1.41, 6.954, 13.474], [1.009, 2.507, 13.992], [7.752, 6.658, 14.258], [4.91, 2.202, 18.081], [2.751, 0.01, 15.199]]}, "run_times": ["melt and quench of 2 cells with the learned potential PET-MAD, 64 runs (164 atoms): 2,060 to 5,225 s each on 4 vCPUs (AMD EPYC, Intel Xeon).", "r²SCAN relaxation, 128 runs (164 atoms): 98 to 963 s each on 16 vCPUs (AMD EPYC, Intel Xeon).", "HSE06 single point, 4 runs (164 atoms): 377 to 1,376 s each on 16 vCPUs (AMD EPYC, Intel Xeon)."]}